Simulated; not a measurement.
{"formula": "Sr2Ca6IrPd", "space_group": "Fm-3m", "property": "Bader charges", "method": {"name": "r²SCAN, with Bader's analysis of the density", "program": "our DFT code", "known_error": "In our tests on over 100 crystals, our DFT code's and VASP's mean charges of an element differed by 0.01 e in the median, and by about 0.3 e at most, in perchlorates, where our DFT code's match a calculation with all the electrons."}, "notes": ["A Bader charge is not an oxidation state: in a salt it's usually smaller, and in an alloy it also counts how the atoms share the space.", "Our own script averages the atoms' charges, and gives any maximum of the density on a bond between two like atoms of a non-metal or metalloid to those atoms.", "The values leave out spin–orbit coupling.", "The remaining notes are on the crystal's structure and ground state.", "r²SCAN can give a metal moments that are too large, or that the real one lacks, and can choose the wrong order."], "caution": "Some of these results are doubtful; see the notes after them.", "structure": {"cell": {"a": 11.403}, "sites": [["Sr", "8c", 0.25, 0.25, 0.25], ["Ca", "24e", 0.2452, 0, 0], ["Ir", "4a", 0, 0, 0], ["Pd", "4b", 0.5, 0.5, 0.5]], "relaxed_in": "r²SCAN", "starting_structure": "a calculated one from the Alexandria database"}, "values": {"mean_charges_e": null}, "ground_state": {"method": "r²SCAN", "program": "our DFT code", "energy_above_hull_meV_per_atom": 41, "magnetic_order": "ferromagnetic"}, "notes_on_the_results": {"notes": ["A run for this analysis departs from the ground state's: a moment differs by 0.43 μB. So one of the two isn't converged, or they are in different states. For that reason its figures, which follow, don't count as the crystal's values.", "Bader charges, in e, as each element's mean: Sr +0.61, Ca +1.07, Ir −4.28 and Pd −3.35.", "The atoms' regions have mean volumes, in Å³, of: Sr 40.8, Ca 22.3, Ir 82.8 and Pd 72.7."]}, "run_times": {"this_property": ["Our DFT code, r²SCAN single point with Bader charges, 2 runs (10 atoms, 6×6×6 k-mesh, spin-polarised): 35 to 37 s each on 4 vCPUs (AMD EPYC)."]}}